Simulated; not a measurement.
{"formula": "La4Zr3O12", "space_group": "P1", "property": "point defect", "of": {"defect": "Zr vacancy", "site": ["Zr", "1a", 0.8445, 0.7008, 0.4631]}, "method": {"name": "HSE06 supercell at one k-point, with the atoms held where r²SCAN left them after a search in PBEsol, and corrected for its size", "program": "VASP 6.6.1, with our DFT code for the band gap and the permittivities, and pydefect 0.10.1 for the correction"}, "notes": ["At a charge of −2 or above, the vacancy's holes can bond the anions around it in many ways. So further starting structures brought those anions together, or moved one towards the empty site. The most promising new structures, if any, were also relaxed in r²SCAN, and count where it finds them clearly lower. A still lower one isn't ruled out. Much of the conduction-band bottom lies on La, whose 4f levels r²SCAN misplaces, so the defect's levels are less sure than usual.", "Each charge's spin was chosen at a k-point that splits degenerate levels, and in PBEsol unless another came close there, so a higher one may be the true one. Only the nearest neighbours are listed, so longer bonds may be left out.", "The remaining notes are on the crystal's structure and ground state.", "The gap in r²SCAN is typically 20 to 30% too narrow, by our tests."], "caution": "Some of these results are doubtful; see the notes after them.", "values": {"host_band_gap_eV": 5.47, "stable_charges": null, "transition_levels": [{"charges": "+4/+3", "above_valence_band_eV": 0.38, "below_conduction_band_eV": 5.09}, {"charges": "+3/+1", "above_valence_band_eV": null, "below_conduction_band_eV": null}, {"charges": "+1/0", "above_valence_band_eV": 1.45, "below_conduction_band_eV": 4.03}, {"charges": "0/-1", "above_valence_band_eV": 1.49, "below_conduction_band_eV": 3.99}, {"charges": "-1/-4", "above_valence_band_eV": null, "below_conduction_band_eV": null}]}, "structure": {"cell": {"a": 6.622, "b": 6.635, "c": 6.638, "alpha": 98.03, "beta": 98.81, "gamma": 100.44}, "sites": [["La", "1a", 0, 0, 0], ["La", "1a", 0.0981, 0.2662, 0.5671], ["La", "1a", 0.4024, 0.788, 0.7201], ["La", "1a", 0.5629, 0.0938, 0.2636], ["Zr", "1a", 0.3245, 0.5352, 0.1561], ["Zr", "1a", 0.7177, 0.4068, 0.8758], ["Zr", "1a", 0.8445, 0.7008, 0.4631], ["O", "1a", 0.023, 0.3791, 0.9584], ["O", "1a", 0.1016, 0.9446, 0.6737], ["O", "1a", 0.1052, 0.5824, 0.4159], ["O", "1a", 0.275, 0.2513, 0.2676], ["O", "1a", 0.2855, 0.81, 0.0546], ["O", "1a", 0.3974, 0.4544, 0.8392], ["O", "1a", 0.5244, 0.7588, 0.4076], ["O", "1a", 0.6384, 0.0971, 0.9184], ["O", "1a", 0.663, 0.4872, 0.1846], ["O", "1a", 0.7522, 0.3183, 0.5696], ["O", "1a", 0.7701, 0.6994, 0.7692], ["O", "1a", 0.8801, 0.9529, 0.3097]], "relaxed_in": "r²SCAN", "starting_structure": "a guess, made by putting other elements into another crystal's structure, and relaxing or resizing it with learned potentials"}, "ground_state": {"method": "r²SCAN", "program": "our DFT code", "energy_above_hull_meV_per_atom": 65, "magnetic_order": "none"}, "notes_on_the_results": {"notes": ["Charges from +4 to −4 were calculated, in a supercell of 57 atoms whose images lie 9.5 Å apart. There, at one mean-value k-point, away from Γ, VASP relaxed 86 defect structures with PBEsol, and then, with r²SCAN, the best at each charge that the defect held. A relaxation stops, often at its first step in the second functional, once it is predicted to gain under 4 meV more in the first or 8 meV in the second, and that gain is counted. One that runs out of steps may have up to 50 meV left. The size correction (after Kumagai and Oba) uses a static permittivity of 22 to 30 by axis. Of three sites it is on the one that is lowest at a charge of −4, by 0.15 and 0.76 eV in PBEsol. Its other charges were started only there, and on another site its levels may differ.", "VASP then ran HSE06 on ten of the defect's structures and on the perfect cell, with the atoms held. Those are the states that were stable in r²SCAN or might become so, and the hybrid hasn't tested any other charge. The valence-band top is the perfect cell's highest level, moved by r²SCAN's step from its k-point to the true top, and the gap of 5.5 eV is HSE06's by our DFT code.", "The study in r²SCAN has these doubts. The closed shell at a charge of +2 came out unstable beside a stable open one, from whose structure it wasn't started. So a lower form or spin of it may have been missed, and its energy and levels aren't settled. The closed shell at a charge of −2 came out unstable beside a stable open one, from whose structure it wasn't started. So a lower form or spin of it may have been missed, and its energy and levels aren't settled. With the Fermi level at the conduction-band bottom, La on Zr's site and a distant vacancy of La together cost 1.5 eV less, so there this vacancy may turn into such a pair. The hybrid ran only on its structures, so a level beside a charge of +2 and −2 isn't settled here either.", "As the Fermi level rises through the gap, the defect's charge seems to go from +4 to +3, then +1, then 0, then −1, then −4. (+4/+3) lies 0.38 eV above the valence-band top and 5.09 eV below the conduction-band bottom. (+3/+1) isn't settled, and came out 1.33 eV above the valence-band top and 4.14 eV below the conduction-band bottom. It takes more than one electron at once (negative U), and there the charge +2 lies 0.46 eV higher. (+1/0) lies 1.45 eV above the valence-band top and 4.03 eV below the conduction-band bottom. (0/−1) lies 1.49 eV above the valence-band top and 3.99 eV below the conduction-band bottom. (−1/−4) isn't settled, and came out 2.06 eV above the valence-band top and 3.41 eV below the conduction-band bottom. It takes more than one electron at once (negative U), and there the charge −2 lies 0.25 eV higher and −3 lies 0.49 eV higher.", "Counting from the valence-band top, the study from r²SCAN's energies, in the same gap, has (+4/+3) at 0.67 eV; (+3/+1) at 1.09 eV; (+1/0) at 1.48 eV; (0/−1) at 1.51 eV; (−1/−4) at 1.97 eV. Not all of that study's levels are settled.", "At a charge of −4, its 6 nearest O (at first 2.07 to 2.26 Å away) move by 0.3 to 0.7 Å outwards. At a charge of −1, with one unpaired electron and 94% of the atoms' spin on two O, one O atom nearby moves 1.4 Å, and then has 1 O at 1.35 Å. At a charge of 0, with two unpaired electrons and 91% of the atoms' spin on two O, one O atom nearby moves 1.6 Å towards the site, and then has 1 O at 1.24 Å. At a charge of +1, with one unpaired electron and 92% of the atoms' spin on three O, one O atom nearby moves 2.2 Å, into the empty site, and then has 2 O at 1.37 Å. At a charge of +3, with one unpaired electron and 94% of the atoms' spin on two O, one O atom nearby moves 3.1 Å, into the empty site, and then has 1 O at 1.34 Å, while 2 other O atoms move 1.7 to 2.1 Å, and 6 atoms have between them formed 3 O–O bonds of 1.34 to 1.48 Å.", "At a charge of 0, HSE06 leaves a force of 1.9 eV/Å, net of any in the perfect cell, on an atom, so that state might gain up to some tenths of an eV by relaxing.", "The charge 0 is stable by only 0.02 eV, which is within this method's error, so it may not be stable at all. In the study in r²SCAN, the last hole at a charge of +4 is bound hardly more deeply, if at all, than one that traps itself in the perfect crystal, which gains 1.03 eV with its self-interaction avoided. So it may belong or pass to the host, and that charge may not be stable. HSE06 often makes so wide a gap too narrow, by a few tenths of an eV or, in the widest, by over 2 eV, so levels may lie further from one edge or both than is given, and one just inside the true gap may be missed.", "The remaining notes are on the crystal's structure and ground state.", "Another structure of this formula, one built by analogy with a form of Y₄Zr₃O₁₂, in space group P-1, lies 24 meV per atom below the crystal."], "on_the_method": {"known_error": "This sort of defect wasn't checked systematically, but donors' levels deeper than 0.1 eV were 0.3 eV from measured ones on average, and anion vacancies' 0.5 eV."}}, "run_times": {"this_property": ["Our DFT code, r²SCAN single point (19 atoms, 36 k-points): 22 s on 4 vCPUs (AMD EPYC).", "Our DFT code, HSE06 single point with band energies (19 atoms, 3×3×3 k-mesh, bands at 6 k-points): 2.9 min on 16 vCPUs (AMD EPYC).", "Our DFT code, r²SCAN single point with band energies (19 atoms, 75 k-points, bands at 4 k-points): 12 s on 16 vCPUs (AMD EPYC).", "Our DFT code, r²SCAN DFPT Γ-point phonons, permittivity and Born charges with their ground state (19 atoms, 36 k-points, further k-points of its own for the field's response): 81 s on 16 vCPUs (AMD EPYC).", "pydefect, finite-size charge corrections, 103 runs: 2 to 4 s each on 4 vCPUs (AMD EPYC), summing to 4.3 min.", "Its runs, timed or not, include those on the perfect crystal, and the semilocal search for the defect's structures."]}}